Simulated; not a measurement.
{"formula": "KAg2GeF8", "space_group": "P-1", "property": "relaxed structure and formation energy", "method": {"name": "r²SCAN", "program": "dft", "known_error": "On oxides and halides in our tests, it missed measured formation enthalpies by 0.07 eV per atom and volumes by 1% on average. Its competing phases and elements may have used any of our builds. Put on one zero, their energies agreed within 0.13 meV per atom in nine of ten, but about one magnetic run in fifty ended in another state."}, "notes": ["The hull is built from a list of measured and predicted phases of these elements, in the same method. Most of those were relaxed by a learned potential and then loosely by DFT, which in a few left the potential's cell as it was.", "In our tests the cohesive energies of 22 transition metals missed by 0.4 eV per atom on average, and a compound carries its elements' errors in proportion.", "A label such as F1 counts that element's sites, in the structure's order.", "The formation energy is relative to bcc K, fcc Ag, diamond Ge and F₂ molecules.", "Our list of phases has no other structure of this formula, so none was compared.", "Its gap is called direct or indirect in the zone of the magnetic cell, which is twice as large as the crystal's primitive cell and folds its bands.", "r²SCAN can choose the wrong magnetic order, or give one to a crystal that really has none."], "caution": "Some of these results are doubtful; see the notes after them.", "values": {"formation_energy_eV_per_atom": -2.163, "energy_above_hull_meV_per_atom": 65, "cohesive_energy_eV_per_atom": 3.62, "band_gap_eV": 0.65, "gap_is_direct": false, "least_direct_gap_eV": 0.67, "density_g_per_cm3": 4.54, "volume_Å3_per_atom": 14.6, "magnetic_order": "antiferromagnetic", "kind_of_order_is_decided_in_this_method": false, "net_moment_μB_per_formula_unit": 0.0, "dimensions_of_bonding": 3, "is_polar": false, "nearest_neighbours_Å": {"Ge–F": 1.79, "Ag–F": 2.17, "K–F": 2.64}, "neighbours": {"K": "8 F at 2.64 to 2.77 Å", "Ag": "7 F at 2.17 to 2.91 Å", "Ge": "6 F (2 at 1.79, 2 at 1.80 and 2 at 1.83 Å) [GeF₆ octahedron]", "F1": "1 Ge at 1.79 Å, 2 Ag at 2.69 and 2.91 Å and 1 K at 2.71 Å", "F2": "1 Ge at 1.80 Å, 1 Ag at 2.40 Å and 1 K at 2.66 Å", "F3": "1 Ge at 1.83 Å and 2 Ag at 2.31 and 2.54 Å", "F4": "2 Ag at 2.17 and 2.19 Å (111° apart) and 2 K at 2.64 and 2.77 Å"}, "shortest_distances_of_other_pairs_Å": {"Ag–Ge": 3.53, "Ag–Ag": 3.59, "K–Ge": 3.66, "K–Ag": 3.73}, "lowest_mixture_of_other_formulas": [{"formula": "Ag2GeF6", "space_group": "P2_1/c", "share_of_atoms": 0.375, "formation_energy_eV_per_atom": -2.054, "structure_is_from": "Alexandria"}, {"formula": "K2GeF6", "space_group": "P-3m1", "share_of_atoms": 0.375, "formation_energy_eV_per_atom": -3.001, "structure_is_from": "the Materials Project"}, {"formula": "AgF2", "space_group": "Pbca", "share_of_atoms": 0.25, "formation_energy_eV_per_atom": -1.328, "structure_is_from": "the Materials Project"}], "energy_above_that_mixture_meV_per_atom": 65}, "structure": {"cell": {"a": 4.656, "b": 5.2, "c": 7.311, "alpha": 86.8, "beta": 87.43, "gamma": 96.91}, "sites": [["K", "1a", 0, 0, 0], ["Ag", "2i", 0.4563, 0.497, 0.2451], ["Ge", "1b", 0, 0, 0.5], ["F", "2i", 0.1157, 0.7893, 0.6775], ["F", "2i", 0.1586, 0.8249, 0.3245], ["F", "2i", 0.3314, 0.2284, 0.5054], ["F", "2i", 0.5187, 0.2645, 1.0091]], "relaxed_in": "r²SCAN", "before_relaxation": {"source": "a calculated one from the Alexandria database", "space_group": "P-1", "cell": {"a": 4.949, "b": 5.43, "c": 7.454, "alpha": 82.37, "beta": 85.48, "gamma": 88.9}, "sites": [["K", "1a", 0, 0, 0], ["Ag", "2i", 0.4328, 0.4729, 0.2428], ["Ge", "1b", 0, 0, 0.5], ["F", "2i", 0.1338, 0.794, 0.6873], ["F", "2i", 0.1832, 0.8287, 0.3317], ["F", "2i", 0.2877, 0.2163, 0.4936], ["F", "2i", 0.4365, 0.2721, 0.9954]]}}, "notes_on_the_results": {"notes": ["DFT reaches this structure both by itself and after a learned potential has taken the relaxation's first steps. No distortion of lower symmetry was looked for, except any that an order of spins or orbitals brings, so the crystal may be unstable against one.", "The crystal's relaxation moved far from the starting structure.", "Through its 7 F, Ag shares edges with 2 Ag and 1 Ge, and corners with 2 Ag and 3 Ge. Through its 6 F, Ge shares edges with 2 Ag, and corners with 6 Ag. That count leaves out K.", "The magnetic order is undecided, since the lowest states are too close to rank with confidence.", "The gap depends on the order: in r²SCAN and on the same k-points, another state, with a net moment of 1.0 μB per formula unit, has a gap that is 0.28 eV narrower.", "Where a spin is spread over several atoms, as here, the gap in r²SCAN was typically about half of HSE06's in our tests."]}, "run_times": {"relaxation_and_ground_state": ["The learned potential PET-MAD, first guess at the structure, which DFT may not use (12 atoms): 27 s on 4 vCPUs (AMD EPYC).", "r²SCAN single point, 3 runs (12 atoms): from 12 s (80 k-points, light settings) to 21 s (60 k-points, spin-polarised) on 4 vCPUs (Intel Xeon), summing to 48 s.", "r²SCAN single point, 37 runs (spin-polarised): from 7 s (24 atoms, 40 k-points, light settings) to 57 s (24 atoms, 120 k-points) on 16 vCPUs, summing to 9.2 min.", "r²SCAN relaxation, 5 runs (spin-polarised): from 6 s (12 atoms, 60 k-points, 2 steps) to 38 s (24 atoms, 48 k-points, 10 steps) on 16 vCPUs (Intel Xeon), summing to 1.9 min.", "r²SCAN single point with band energies, 2 runs (24 atoms, 120 k-points, spin-polarised): 19 s (bands at 38 k-points) and 81 s (bands at 216 k-points) on 16 vCPUs.", "Together these used 3.5 vCPU-hours."]}}